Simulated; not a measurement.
{"formula": "HfNb6Sn6", "space_group": "P6/mmm", "property": "optical response and colour of a metal", "method": {"name": "r²SCAN", "program": "dft", "known_error": "In our tests on 21 metals, its reflectance near 633 nm missed the measured one by 4 percentage points in the median, but by 19 to 28 in copper, TiN and AuAl₂, and in an earlier test by 38 in VN."}, "notes": ["The spectrum is that of independent particles, without local fields or spin–orbit coupling. The free electrons' damping isn't calculated, but taken as 0.1 eV. The transitions between bands are smeared by 0.1 eV, and their lifetimes, which would smooth peaks and dips, are left out.", "A reflectance is a flat surface's at normal incidence, and the colour is that of its mirror reflection in daylight. They and ε are means over polarisations. The film is free-standing and has that mean ε, and the sunlight is AM1.5G. The sphere is far smaller than the wavelength, and a value for a range is a mean over photon energy.", "The lowest plasmon is taken as the first energy at which ε₁ rises through zero with an ε₂ under 2, or under 5 if that zero is sharp. The strongest peak of energy loss can lie far higher. Over 8 eV ε₁ often grazes zero, so the plasmon can be many eV wide, and another zero could have counted. Its energy hasn't been tested against measurement."], "values": {"unscreened_plasma_energy_of_free_electrons_eV": 2.85, "least_unscreened_plasma_energy_over_polarisations_eV": 2.72, "polarisation_of_plasmon_and_onset": "none, as they are those of the mean ε", "lowest_plasmon_eV": 17.5, "interband_onset_eV": null, "reflectance_percent": {"450 nm": 47, "550 nm": 50, "633 nm": 54, "650 nm": 54}, "permittivity_at_633_nm": {"ε1": 1.4, "ε2": 21}, "interband_ε2": {"0.5 eV": 47, "0.75 eV": 50, "1 eV": 38, "1.25 eV": 31, "1.5 eV": 30, "2 eV": 21, "3 eV": 16, "5 eV": 14}, "colour_CIELAB": {"L*": 77, "a*": 2, "b*": 4, "C*": 4}, "sunlight_absorbed_by_an_opaque_piece_percent": 44, "daylight_through_a_10_nm_film_percent": 24, "width_of_hyperbolic_range_eV": 0.0, "absorption_of_a_small_sphere_in_water_um2_per_um3": {"400 to 700 nm": 13, "700 to 1350 nm": 4.5}, "mean_interband_ε2_from_800_to_2500_nm": 39}, "structure": {"cell": {"a": 5.73, "c": 9.575}, "sites": [["Hf", "1a", 0, 0, 0], ["Nb", "6i", 0.5, 0, 0.2477], ["Sn", "2c", "1/3", "2/3", 0], ["Sn", "2d", "1/3", "2/3", 0.5], ["Sn", "2e", 0, 0, 0.319]], "relaxed_in": "r²SCAN", "starting_structure": "a guess, made by putting other elements into another crystal's structure, and relaxing or resizing it with learned potentials"}, "ground_state": {"method": "r²SCAN", "program": "dft", "energy_above_hull_meV_per_atom": 0, "magnetic_order": "none"}, "notes_on_the_results": {"notes": ["The free electrons' plasma energy is 2.85 eV (2.9 across c and 2.7 along c). The mean ε₁ first rises through zero at 0.46 eV, but with an ε₂ of 54 that is too damped to count as a plasmon. The lowest zero that is sharp, or has little loss, is the plasmon at 17.50 eV.", "The mean ε₂ of the transitions between bands is already over 1 at 0.3 eV, the lowest energy that is looked at, so no onset is given. A clear window, in which it stays under 1 just above the plasmon, is looked for only where the plasmon lies under 5 eV.", "At 633 nm, depending on the polarisation, it reflects 53% across c and 56% along c, a contrast of 3 points.", "The absorption of a small sphere of it in water has no strong, clear peak between 0.5 and 5 eV, but rises to 35 μm² per μm³ by 5 eV. The sphere's plasmon needs ε₁ near −3.5 and a small ε₂.", "From 3.03 eV to 3.50 eV, ε₁ is negative for one polarisation and positive for another, and that is the widest of several such stretches. But to count as hyperbolic it has to be larger in size than ε₂ in both, and no such range is 0.05 eV wide. Within that stretch it comes nearest at 3.20 eV, where ε is 3.3 + 15i across c and −3.1 + 14i along c."]}, "run_times": {"this_property": ["r²SCAN single point with independent-particle optics (13 atoms, 320 k-points, 209 bands, k·p interpolation between the k-points): 2.3 min on 4 vCPUs (AMD EPYC)."]}}